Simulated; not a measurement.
{"formula": "Ce2GeBr2", "space_group": "R-3m", "property": "relaxed structure and formation energy", "method": {"name": "r²SCAN+rVV10", "program": "dft", "known_error": "On layered crystals in our tests, it missed measured formation enthalpies by 0.08 eV per atom and volumes by 1.9% on average. Its competing phases and elements may have used any of our builds. Put on one zero, their energies agreed within 0.13 meV per atom in nine of ten, but about one magnetic run in fifty ended in another state."}, "notes": ["A learned potential took the relaxation's first steps, and DFT finished it. No distortion of lower symmetry was looked for, except any that an order of spins or orbitals brings, so the crystal may be unstable against one.", "The formation energy is relative to fcc Ce, diamond Ge and solid Br₂.", "r²SCAN leaves the 4f electron of trivalent Ce at the Fermi level, which can make an insulator a metal. A partly filled 4f shell has several states in r²SCAN, and a calculation can end in one that is up to 0.1 eV per atom above the lowest.", "Beside the open 4f shell of trivalent Ce, Eu or Yb, the gap in r²SCAN+rVV10 usually opens at the 4f levels, and was 4 to 8 times too narrow in our tests on five oxides.", "r²SCAN+rVV10 can choose the wrong magnetic order, or give one to a crystal that really has none.", "The moment on Ce is the spin alone, without the orbital moment, which opposes the spin and is usually larger."], "structure": {"cell": {"a": 4.341, "c": 29.713}, "sites": [["Ce", "6c", 0, 0, 0.3901], ["Ge", "3a", 0, 0, 0], ["Br", "6c", 0, 0, 0.2174]], "relaxed_in": "r²SCAN+rVV10", "before_relaxation": {"source": "a calculated one from the Open Quantum Materials Database", "space_group": "R-3m", "cell": {"a": 4.383, "c": 31.733}, "sites": [["Ce", "6c", 0, 0, 0.3873], ["Ge", "3a", 0, 0, 0], ["Br", "6c", 0, 0, 0.2227]]}}, "values": {"formation_energy_eV_per_atom": -1.62, "cohesive_energy_eV_per_atom": 4.76, "band_gap_eV": 0.25, "gap_is_direct": false, "least_direct_gap_eV": 0.26, "density_g_per_cm3": 5.27, "volume_Å3_per_atom": 32.33, "magnetic_order": "antiferromagnetic", "kind_of_order_is_decided_in_this_method": true, "net_moment_μB_per_formula_unit": 0.0, "dimensions_of_bonding": 2, "is_polar": false, "nearest_neighbours_Å": {"Ce–Ge": 3.02, "Ce–Br": 3.06}, "neighbours": {"Ce": "3 Ge at 3.02 Å and 3 Br at 3.06 Å", "Ge": "6 Ce at 3.02 Å [octahedron]", "Br": "3 Ce at 3.06 Å"}}, "notes_on_the_results": {"notes": ["Through its 3 Br, Ce shares corners with 6 Ce (Ce–Br–Ce 90°). That count leaves out Ge.", "The strongest bonds, judged by their lengths, form layers, and the shortest contact between those is Br–Br at 3.92 Å.", "No energy above the hull was calculated in this method.", "The band gap is indirect, from a point near k = (0.33, 0.33, 0.43) to the zone-boundary point k = (0, 0.5, 1). The least direct gap lies at the zone-boundary point k = (0, 0.5, 1). Here k is in the reciprocal axes of the conventional cell.", "The f electrons can settle in several states here, and a plain start needn't reach the lowest. So after a first relaxation and search of the magnetic orders, the DFT code searched for it, on coarse settings and with no symmetry imposed. The r²SCAN+rVV10 structure and order were then found again, starting from that search's orbitals. A lower state may still exist, as in a larger cell. Each search of the orbitals was also tried with a negligible U, of 10⁻⁶ eV, which can change where it ends. The crystal isn't compared with competing phases, since their orbitals weren't searched in that way."]}, "run_times": {"relaxation_and_ground_state": ["The learned potential PET-MAD, first guess at the structure, which DFT may not use (5 atoms): 16 s on 4 vCPUs (Intel Xeon).", "r²SCAN+rVV10 single point, 23 runs: from 30 s (5 atoms, 72 k-points, light settings) to 27 min (5 atoms, 288 k-points, spin-polarised) on 4 vCPUs (Intel Xeon), summing to 2.1 h.", "r²SCAN+rVV10 single point, 8 runs (spin-polarised, light settings): from 41 s (10 atoms, 121 k-points) to 7.2 min (20 atoms, 36 k-points) on 16 vCPUs (Intel Xeon), summing to 19 min.", "r²SCAN+rVV10 relaxation, 11 runs (spin-polarised): from 1.7 min (10 atoms, 60 k-points, 2 steps) to 27 min (5 atoms, 240 k-points, 6 steps) on 16 vCPUs, summing to 1.9 h.", "r²SCAN+rVV10 relaxation (5 atoms, 240 k-points, spin-polarised, 6 steps): 19 min on 4 vCPUs (Intel Xeon).", "r²SCAN+rVV10 single point (5 atoms, 256 k-points, light settings): 8 s on 4 vCPUs (Intel Xeon).", "r²SCAN+rVV10 relaxation, with its SCF unconverged, 2 runs (10 atoms, 60 k-points, spin-polarised): 2.7 to 2.8 min each on 16 vCPUs (Intel Xeon).", "r²SCAN+rVV10 relaxation, with its SCF unconverged, 3 runs (spin-polarised): from 5.3 min (5 atoms, 120 k-points) to 32 min (10 atoms, 120 k-points) on 4 vCPUs (Intel Xeon), summing to 67 min.", "r²SCAN+rVV10 search for the lowest filling of the orbitals, 4 runs (spin-polarised, light settings): from 81 s (5 atoms, 15 k-points) to 20 min (10 atoms, 10 k-points) on 4 vCPUs (Intel Xeon), summing to 32 min.", "r²SCAN+rVV10 single point, with its SCF unconverged (20 atoms, 36 k-points, spin-polarised, light settings): 17 min on 4 vCPUs (Intel Xeon).", "r²SCAN+rVV10 single point with band energies, 2 runs (5 atoms, 240 k-points, spin-polarised): 8.6 min (bands at 50 k-points) and 13 min (bands at 220 k-points) on 4 vCPUs (Intel Xeon).", "Together these used 55 vCPU-hours."]}}